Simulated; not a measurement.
{"formula": "ScPt2In7", "space_group": "I4/mmm", "property": "optical response and colour of a metal", "method": {"name": "r²SCAN", "program": "dft", "known_error": "In our tests on 21 metals, its reflectance near 633 nm missed the measured one by 4 percentage points in the median, but by 19 to 28 in copper, TiN and AuAl₂, and in an earlier test by 38 in VN."}, "notes": ["The spectrum is that of independent particles, without local fields or spin–orbit coupling. The free electrons' damping isn't calculated, but taken as 0.1 eV. The transitions between bands are smeared by 0.1 eV, and their lifetimes, which would smooth peaks and dips, are left out.", "A reflectance is a flat surface's at normal incidence, and the colour is that of its mirror reflection in daylight. They and ε are means over polarisations. The film is free-standing and has that mean ε, and the sunlight is AM1.5G. The sphere is far smaller than the wavelength, and a value for a range is a mean over photon energy. The dip is the lowest clear local minimum from 390 to 750 nm, and its place is only rough.", "The lowest plasmon is taken as the first energy at which ε₁ rises through zero with an ε₂ under 2, or under 5 if that zero is sharp. The strongest peak of energy loss can lie far higher. Over 8 eV ε₁ often grazes zero, so the plasmon can be many eV wide, and another zero could have counted. Its energy hasn't been tested against measurement."], "values": {"unscreened_plasma_energy_of_free_electrons_eV": 5.57, "least_unscreened_plasma_energy_over_polarisations_eV": 4.48, "polarisation_of_plasmon_and_onset": "across c", "lowest_plasmon_eV": 12.4, "interband_onset_eV": null, "reflectance_percent": {"450 nm": 65, "550 nm": 63, "633 nm": 59, "650 nm": 59}, "permittivity_at_633_nm": {"ε1": -4.7, "ε2": 21}, "dip_in_reflectance": {"wavelength_nm": 650, "reflectance_percent": 59}, "interband_ε2": {"0.5 eV": 112, "0.75 eV": 83, "1 eV": 40, "1.25 eV": 22, "1.5 eV": 18, "2 eV": 21, "3 eV": 12, "5 eV": 4.8}, "plasmonic_quality_−ε1/ε2_at_633_nm": 0.22, "colour_CIELAB": {"L*": 83, "a*": -1, "b*": -2, "C*": 2}, "sunlight_absorbed_by_an_opaque_piece_percent": 30, "daylight_through_a_10_nm_film_percent": 19, "width_of_hyperbolic_range_eV": 0.0, "absorption_of_a_small_sphere_in_water_um2_per_um3": {"400 to 700 nm": 14, "700 to 1350 nm": 4.5}, "mean_interband_ε2_from_800_to_2500_nm": 52}, "structure": {"cell": {"a": 4.43, "c": 22.892}, "sites": [["Sc", "2a", 0, 0, 0], ["Pt", "4e", 0, 0, 0.3208], ["In", "2b", 0, 0, 0.5], ["In", "4d", 0, 0.5, 0.25], ["In", "8g", 0, 0.5, 0.1045]], "relaxed_in": "r²SCAN", "starting_structure": "a calculated one from the Alexandria database"}, "ground_state": {"method": "r²SCAN", "program": "dft", "energy_above_hull_meV_per_atom": 40, "magnetic_order": "none"}, "notes_on_the_results": {"notes": ["The free electrons' plasma energy is 5.57 eV (6.0 across c and 4.5 along c). The plasmon is given for light polarised across c, where the crystal conducts best. With the transitions between bands, the lowest plasmon lies at 12.40 eV, where that polarisation's ε₁ rises through zero and ε₂, with the free electrons' part, is 0.75.", "For light polarised across c, the ε₂ of the transitions between bands is already over 1 at 0.3 eV, the lowest energy that is looked at, so no onset is given. A clear window, in which it stays under 1 just above the plasmon, is looked for only where the plasmon lies under 5 eV.", "At 633 nm, depending on the polarisation, it reflects 56% across c and 66% along c, a contrast of 10 points.", "The absorption of a small sphere of it in water has no strong, clear peak between 0.5 and 5 eV, but rises to 111 μm² per μm³ by 5 eV. The sphere's plasmon needs ε₁ near −3.5 and a small ε₂.", "From 0.41 eV to 0.55 eV, ε₁ is negative for one polarisation and positive for another. But to count as hyperbolic it has to be larger in size than ε₂ in both, and no such range is 0.05 eV wide. Within that stretch it comes nearest at 0.48 eV, where ε is −124 + 109i across c and 15 + 192i along c."]}, "run_times": {"this_property": ["r²SCAN single point with independent-particle optics (10 atoms, 256 k-points, 128-point k-mesh for the optics, 151 bands, k·p interpolation between the k-points): 2.5 min on 4 vCPUs (Intel Xeon)."]}}